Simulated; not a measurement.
{"formula": "WMoB2", "space_group": "I4_1md", "property": "orbital make-up of the electronic states", "method": {"name": "r²SCAN, with Löwdin's projections of the states", "program": "our DFT code", "known_error": "In our tests on 61 crystals, our DFT code and VASP agreed within 0.05 eV on a centre and 1 point on a share nine times in ten, but another choice of orbitals often changes a share by 10 to 60% of itself, and typically moves a centre by 0.1 eV, or by 0.3 for an early metal's d and 0.7 for a metal's p."}, "notes": ["Our DFT code projects the states on free atoms' orbitals, made orthogonal by Löwdin's method, and our own script averages over energy, so counts and shares are approximate.", "A shell's centre is the mean energy of the middle 80% of its filled states, over all its element's atoms, and its marks are the means around their 10% and 90% points. Its count includes its share of the bonds, so a formally empty shell has one too.", "Energies are from the Fermi level, and states are counted down to −17 eV. A shell may have gaps between its marks, so its centre is a mean and needn't be a level. Weight in a distant band can pull a mark far out, and the centre too.", "Densities of states are of both spins, and are converged to about 5%, except beside narrow peaks and in dips. Those at the Fermi level are averaged over about 0.1 eV, so beside a steep edge they take in its tail.", "The rest of the states lies in shells that aren't named, such as most elements' outer s, or in no orbital, as between the atoms. Most metals' empty p shells aren't projected on, so their neighbours' counts and shares take in part of that weight.", "These states are calculated without spin–orbit coupling, which would split W 5d."], "structure": {"cell": {"a": 3.122, "c": 16.929}, "sites": [["W", "4a", 0, 0, 0], ["Mo", "4a", 0, 0, 0.3938], ["B", "4a", 0, 0, 0.5407], ["B", "4a", 0, 0, 0.8523]], "relaxed_in": "r²SCAN", "starting_structure": "a calculated one from the Open Quantum Materials Database"}, "values": {"filled_shells": {"W 5d": {"electrons_per_atom": 4.9, "centre_eV": -4.22, "lower_mark_eV": -8.4, "upper_mark_eV": -1.0}, "Mo 4d": {"electrons_per_atom": 5.2, "centre_eV": -4.03, "lower_mark_eV": -8.1, "upper_mark_eV": -0.9}, "B 2p": {"electrons_per_atom": 2.5, "centre_eV": -5.85, "lower_mark_eV": -10.0, "upper_mark_eV": -3.0}}, "states_at_the_fermi_level_per_eV_per_atom": 0.3, "mean_states_per_eV_per_atom_in_ranges_from_the_fermi_level": {"−1.5 to 0 eV": 0.31, "−0.3 to 0 eV": 0.29, "0 to 0.3 eV": 0.3, "0 to 1.5 eV": 0.49}, "shares_at_the_fermi_level_percent": {"Mo 4d": 46, "W 5d": 38, "B 2p": 13, "the rest": 3}, "states_at_the_fermi_level_per_eV_per_atom_of_its_element": {"W 5d": 0.46, "Mo 4d": 0.55, "B 2p": 0.077}}, "ground_state": {"method": "r²SCAN", "program": "our DFT code", "energy_above_hull_meV_per_atom": 0, "magnetic_order": "none"}, "notes_on_the_results": {"notes": ["Within 1.5 eV of the Fermi level the density of states, per eV and atom and averaged over about 0.1 eV, is highest (0.71) at the upper end of that range. Within 1.5 eV of the Fermi level it is lowest (0.29) at −0.55 eV."]}, "run_times": {"this_property": ["Our DFT code, r²SCAN single point with density of states (8 atoms, 12×12×12 k-mesh, 21×21×21 k-mesh for the density of states): 33 s on 16 vCPUs (AMD EPYC)."]}}